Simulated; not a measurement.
{"formula": "Ba5Ge2As", "space_group": "I4/mcm", "property": "orbital make-up of the electronic states", "method": {"name": "r²SCAN, with Löwdin's projections of the states", "program": "our DFT code", "known_error": "In our tests on 61 crystals, our DFT code and VASP agreed within 0.05 eV on a centre and 1 point on a share nine times in ten, but another choice of orbitals often changes a share by 10 to 60% of itself, and typically moves a centre by 0.1 eV, or by 0.3 for an early metal's d and 0.7 for a metal's p."}, "notes": ["Our DFT code projects the states on free atoms' orbitals, made orthogonal by Löwdin's method, and our own script averages over energy, so counts and shares are approximate.", "A shell's centre is the mean energy of the middle 80% of its filled states, over all its element's atoms, and its marks are the means around their 10% and 90% points. Its count includes its share of the bonds, so a formally empty shell has one too.", "Energies are from the valence-band top, and states are counted down to −17 eV. A shell may have gaps between its marks, so its centre is a mean and needn't be a level. Weight in a distant band can pull a mark far out, and the centre too.", "The shares of the highest filled and the lowest empty state are means over any states that are degenerate with them. Those within 0.3 eV can differ, since a flatter band nearby can outweigh that state.", "The rest of the states lies in shells that aren't named, such as most elements' outer s, or in no orbital, as between the atoms. Most metals' empty p shells aren't projected on, so their neighbours' counts and shares take in part of that weight.", "The empty d shell of Ba is projected on for the shares, and not for the counts.", "The d shell of Ba is wide enough to take in part of the neighbours' states, so its weight in the filled states can be too high.", "These states are calculated without spin–orbit coupling, which would split Ba 5p.", "The remaining notes are on the crystal's structure and ground state.", "r²SCAN can choose the wrong magnetic order, or give one to a crystal that really has none."], "structure": {"cell": {"a": 8.676, "c": 15.848}, "sites": [["Ba", "4c", 0, 0, 0], ["Ba", "16l", 0.1761, 0.6761, 0.1444], ["Ge", "8h", 0.3915, 0.8915, 0], ["As", "4a", 0, 0, 0.25]], "relaxed_in": "r²SCAN", "starting_structure": "a calculated one from the Alexandria database"}, "values": {"filled_shells": {"Ba 5p": {"electrons_per_atom": 6.0, "centre_eV": -14.33, "lower_mark_eV": -14.9, "upper_mark_eV": -14.0}, "Ge 4s": {"electrons_per_atom": 1.7, "centre_eV": -7.63, "lower_mark_eV": -8.7, "upper_mark_eV": -6.1}, "Ge 4p": {"electrons_per_atom": 4.0, "centre_eV": -1.45, "lower_mark_eV": null, "upper_mark_eV": -0.5}, "As 4s": {"electrons_per_atom": 1.8, "centre_eV": -9.98, "lower_mark_eV": -10.1, "upper_mark_eV": -9.9}, "As 4p": {"electrons_per_atom": 4.9, "centre_eV": -2.02, "lower_mark_eV": -2.5, "upper_mark_eV": -1.4}}, "shares_within_0.3_eV_of_the_valence_band_top_percent": {"Ba 5d": 47, "Ge 4p": 36, "As 4p": 3, "Ge 4s": 1, "the rest": 13}, "shares_within_0.3_eV_of_the_conduction_band_bottom_percent": {"Ba 5d": 80, "Ge 4p": 7, "As 4p": 1, "Ge 4s": 1, "the rest": 10}, "shares_of_the_highest_filled_state_percent": {"Ge 4p": 62, "Ba 5d": 26, "As 4p": 5, "the rest": 6}, "shares_of_the_lowest_empty_state_percent": {"Ba 5d": 85, "Ge 4p": 4, "Ge 4s": 1, "the rest": 9}}, "ground_state": {"method": "r²SCAN", "program": "our DFT code", "energy_above_hull_meV_per_atom": 34, "magnetic_order": "antiferromagnetic"}, "notes_on_the_results": {"notes": ["Part of Ge 4p lies far down, among the s bands, which pull its lower mark down to −4.3 eV, so that isn't given as a value.", "The highest energy at which Ba 5p holds most of the states is −13.91 eV, and the next band begins 3.80 eV above that.", "The remaining notes are on the crystal's structure and ground state.", "Each spin is spread over several atoms or lies between them. The spin density's absolute value adds up to 0.95 μB per formula unit, and the moments within atomic spheres, without their signs, to 0.22. The state that counts as parallel spins has a net moment of 1.00 μB per formula unit."]}, "run_times": {"this_property": ["Our DFT code, r²SCAN single point with density of states, 2 runs (32 atoms, 48 k-points, 196-point k-mesh for the density of states, spin-polarised): 2.7 to 3.5 min each on 16 vCPUs (Intel Xeon).", "Of these, the runs added for the analysis of the shells (methods run: r²SCAN) used 56 vCPU-minutes.", "A calculation may also rest on runs that weren't added for it."]}}